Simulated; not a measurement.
{"formula": "Mg2ZrZn", "space_group": "Pmmm", "property": "orbital make-up of the electronic states", "method": {"name": "r²SCAN, with Löwdin's projections of the states", "program": "our DFT code", "known_error": "In our tests on 61 crystals, our DFT code and VASP agreed within 0.05 eV on a centre and 1 point on a share nine times in ten, but another choice of orbitals often changes a share by 10 to 60% of itself, and typically moves a centre by 0.1 eV, or by 0.3 for an early metal's d and 0.7 for a metal's p."}, "notes": ["Our DFT code projects the states on free atoms' orbitals, made orthogonal by Löwdin's method, and our own script averages over energy, so counts and shares are approximate.", "A shell's centre is the mean energy of the middle 80% of its filled states, over all its element's atoms, and its marks are the means around their 10% and 90% points. Its count includes its share of the bonds, so a formally empty shell has one too.", "In our tests against measurement (in arXiv:1505.05245 and arXiv:2007.11150), r²SCAN put the d states of Zn and Cd 1.6 to 3.2 eV too high.", "Energies are from the Fermi level, and states are counted down to −17 eV. A shell may have gaps between its marks, so its centre is a mean and needn't be a level. Weight in a distant band can pull a mark far out, and the centre too.", "Densities of states are of both spins, and are converged to about 5%, except beside narrow peaks and in dips. Those at the Fermi level are averaged over about 0.1 eV, so beside a steep edge they take in its tail.", "The rest of the states lies in shells that aren't named, such as most elements' outer s, or in no orbital, as between the atoms. Most metals' empty p shells aren't projected on, so their neighbours' counts and shares take in part of that weight."], "caution": "The crystal's structure or ground state is in some doubt; see the notes after the results.", "structure": {"cell": {"a": 3.933, "b": 4.395, "c": 4.547}, "sites": [["Mg", "1a", 0, 0, 0], ["Mg", "1f", 0.5, 0.5, 0], ["Zr", "1d", 0.5, 0, 0.5], ["Zn", "1g", 0, 0.5, 0.5]], "relaxed_in": "r²SCAN", "starting_structure": "a calculated one from the Alexandria database"}, "values": {"filled_shells": {"Zr 4d": {"electrons_per_atom": 3.9, "centre_eV": -1.3, "lower_mark_eV": -3.6, "upper_mark_eV": -0.3}, "Zn 3d": {"electrons_per_atom": 10.0, "centre_eV": -6.98, "lower_mark_eV": -7.0, "upper_mark_eV": -6.9}}, "states_at_the_fermi_level_per_eV_per_atom": 0.46, "mean_states_per_eV_per_atom_in_ranges_from_the_fermi_level": {"−1.5 to 0 eV": 0.69, "−0.3 to 0 eV": 0.45, "0 to 0.3 eV": 0.52, "0 to 1.5 eV": 0.46}, "shares_at_the_fermi_level_percent": {"Zr 4d": 70, "Zn 3d": 1, "the rest": 30}, "states_at_the_fermi_level_per_eV_per_atom_of_its_element": {"Zr 4d": 1.28, "Zn 3d": 0.01}}, "ground_state": {"method": "r²SCAN", "program": "our DFT code", "energy_above_hull_meV_per_atom": 80, "magnetic_order": "antiferromagnetic"}, "notes_on_the_results": {"notes": ["Within 1.5 eV of the Fermi level the density of states, per eV and atom and averaged over about 0.1 eV, is highest (1.00) at −0.90 eV. It stays above half of that from −1.58 to −0.28 eV, which reaches beyond those 1.5 eV. Within 1.5 eV of the Fermi level it is lowest (0.30) at +1.20 eV.", "The remaining notes are on the crystal's structure and ground state.", "Only some starts reach its moments, and DFT often gives such a metal moments that the real one lacks, so this one's may not be real."]}, "run_times": {"this_property": ["Our DFT code, r²SCAN single point with density of states (8 atoms, 8×8×8 k-mesh, 15×15×15 k-mesh for the density of states, spin-polarised): 73 s on 16 vCPUs (Intel Xeon)."]}}